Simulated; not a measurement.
{"formula": "Zr3Te2S4", "space_group": "P3m1", "property": "band gap", "method": {"name": "HSE06, without phonons or spin–orbit coupling, but for the values that name the coupling", "program": "dft", "known_error": "In our tests HSE06 closed several narrow gaps, of up to 0.3 eV, and an optical one of 0.75 eV. A zero can also be false where the real crystal has a lower symmetry."}, "notes": ["The calculation keeps the crystal's symmetry, so it could miss a gap that needs orbitals or charges to order, or atoms to pair."], "caution": "The crystal's structure or ground state is in some doubt; see the notes after the results.", "values": {"band_gap_eV": 0.0, "band_gap_with_spin_orbit_eV": 0.0}, "structure": {"cell": {"a": 3.773, "c": 18.615}, "sites": [["Zr", "1a", 0, 0, 0], ["Zr", "1a", 0, 0, 0.3061], ["Zr", "1a", 0, 0, 0.6511], ["Te", "1b", "1/3", "2/3", 0.4095], ["Te", "1b", "1/3", "2/3", 0.7543], ["S", "1b", "1/3", "2/3", 0.0751], ["S", "1c", "2/3", "1/3", 0.2356], ["S", "1c", "2/3", "1/3", 0.5801], ["S", "1c", "2/3", "1/3", 0.9246]], "relaxed_in": "r²SCAN+rVV10", "starting_structure": "a calculated one, made by putting other elements into a structure from the Materials Project or the Crystallography Open Database and relaxing it with the learned potential PET-OMat"}, "ground_state": {"method": "r²SCAN+rVV10", "program": "dft", "energy_above_hull_meV_per_atom": 14, "band_gap_eV": 0.0, "band_gap_with_spin_orbit_eV": 0.0, "magnetic_order": "none"}, "notes_on_the_results": {"notes": ["The bands touch, cross or nearly do, so any gap is under 0.05 eV.", "The band edges aren't followed once the gap has closed, so how far the bands overlap or have crossed is unknown.", "When HSE06 is made self-consistent with spin–orbit coupling, any gap is still under 0.05 eV.", "The remaining notes are on the crystal's structure and ground state.", "The ground state's bands, in r²SCAN+rVV10, touch or overlap only slightly, and that functional can close a real gap.", "Spin–orbit coupling takes the ground state's density of states at the Fermi level from 0.12 to 0.15 per eV per atom."]}, "run_times": {"this_property": ["HSE06 single point with band energies (9 atoms, 98 k-points, bands at 2 k-points): 46 s on 16 vCPUs (AMD EPYC).", "HSE06+SOC single point with band energies (9 atoms, 98 k-points, bands at 1 k-point): 1.8 min on 32 vCPUs (AMD EPYC).", "Together these used 69 vCPU-minutes."]}}